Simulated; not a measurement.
{"conductor": "Rh (fcc)", "boundary": "Σ5 (210)[001] symmetric tilt boundary", "disorientation_deg": 36.9, "guest": "Zn", "series": ["The resistance that guests add to the Σ5 (210)[001] symmetric tilt boundary of Rh (fcc)", "The resistance that Zn adds to conductors' grain boundaries"], "method": "Landauer transmission at zero bias between two semi-infinite perfect crystals, from plane-wave PAW DFT in our DFT code, in r²SCAN, PBEsol and LAK (the meta-GGA of Lebeda, Aschebrock and Kümmel), all on one structure. The junction's potential comes from a slab of 59 atoms, with about 15 Å or more of each crystal, k-points that span 38 Å or more, a Gaussian smearing of 0.1 eV and no search for lower electronic states. Each crystal's potential comes from a bulk run of its own. The plane waves fade out smoothly around 450 eV in r²SCAN, 360 eV in PBEsol and 570 eV in LAK. The conductance per area, G, is averaged over the electrons' energies at 300 K, with the atoms at rest, and is summed over 830 inequivalent k-points in r²SCAN, which the program refined. With G₁ and G₂ the perfect crystals' ballistic conductances, the specific resistance is 1/G − (1/G₁ + 1/G₂)/2, a formula that takes the arriving electrons' directions to be randomised. 1 fΩ m² is 10⁻¹⁵ Ω m². Those sizes and methods are of the cell with 6.19 guests per nm². The clean boundary has the same cutoffs, in its own repeat.", "structure_found_by": "The clean boundary is flat, ordered and at 0 K. 1,798 trials on interatomic potentials, ranked by the learned potential PET-MAD, proposed its forms. r²SCAN relaxed the best in a periodic bicrystal, whose boundaries are about 13 Å apart, and this is the lowest that ended soundly, or the simplest that ties with it. It was then set between two perfect crystals at r²SCAN's lattice, which were held at the offset of that bicrystal's grains, and r²SCAN relaxed the 20 Å between them again, in a slab with about 7 Å or more of each. At 1.24 guests per nm², a learned potential proposed the guest's sites, r²SCAN relaxed 8 of them, and the lowest sound one was taken. Each denser cell starts from that site in a smaller repeat, with no new search, so it needn't be the lowest form at its coverage, and whether it would form wasn't calculated. Every cell was relaxed as a bicrystal with guests at one of its two boundaries, whose grains could part and slide, and then between perfect crystals as the clean one was. The guests are an ordered array, and not a random one. The dilute guest had no moment over 0.1 μB, so no cell has spin.", "tests": "On 15 ordered grain boundaries in 11 conductors, 25 Å of each crystal in the slab changed the resistance by at most 0.5%. Relaxing a region about 10 Å thicker around each of those boundaries changed its resistance by at most 2%. As a second code, SIESTA with TBtrans repeated 200 of our smaller ordered boundaries in PBEsol, on the same structures and by the same formula. Of those, 95 had a guest, and 183 were drawn at random. It gave no result on 2 more. Our DFT code's whole resistance differed from SIESTA's by a median 1.3%, and by at most 20%. In seven null tests, in which the guest was the host's own atom in a shaken supercell, the resistance came within 1.5% of the clean boundary's, and our margin for a real change is twice that. Without the refined run, what the guests add in the main method moved by a median 0.2% of the clean boundary's resistance, and by at most 3%, in 51 cells of 19 cases. A null test at copper's coherent twin was then 3.6% off, so without that run the margin is 7% at a boundary that reflects under a tenth.", "lab_check": "We found no usable measurement of what a known amount of an impurity adds to a boundary's resistance. On elemental metals' clean boundaries this method missed its lab check, as in earlier studies, since real polycrystals resisted up to several times as much.", "the_dilute_site": {"about": "In r²SCAN, PBEsol and RPBE, on r²SCAN's structures, scaled to each method's lattice, at a fixed length and at 0 K. A negative energy favours the boundary over the guest's lowest site in the bulk. In 20 tests, twice the area moved such an energy by about 0.04 eV on average (3 to 6% of the mean size), and by 0.2 eV at most. The lab check above isn't of these energies.", "sort": "in place of Rh", "distance_from_the_boundary's_plane_A": 1.27, "segregation_energy_eV": {"r²SCAN": -0.25, "PBEsol": -0.32, "RPBE": -0.24}}, "by_coverage": [{"guests_per_nm2": 1.24, "guests'_spacing_along_their_rows_and_between_those_A": [8.5, 9.5], "doubts": ["Some of these results are doubtful; see the notes after them."], "results": {"r²SCAN": {"specific_resistance_fOhm_m2": 0.378, "conductance_per_fOhm_m2": 1.246, "perfect_crystal's_ballistic_conductance_per_fOhm_m2": 2.36, "percent_of_channels_reflected": 47.1, "program's_estimate_of_the_k_sum's_error_in_the_conductance_percent": 0.7}, "PBEsol": {"specific_resistance_fOhm_m2": 0.387, "conductance_per_fOhm_m2": 1.229, "perfect_crystal's_ballistic_conductance_per_fOhm_m2": 2.34, "percent_of_channels_reflected": 47.5, "program's_estimate_of_the_k_sum's_error_in_the_conductance_percent": 0.8}, "LAK": {"specific_resistance_fOhm_m2": 0.369, "conductance_per_fOhm_m2": 1.266, "perfect_crystal's_ballistic_conductance_per_fOhm_m2": 2.37, "percent_of_channels_reflected": 46.7, "program's_estimate_of_the_k_sum's_error_in_the_conductance_percent": 0.7}}, "clean_boundary's_specific_resistance_fOhm_m2": {"r²SCAN": 0.309, "PBEsol": 0.317, "LAK": 0.302}, "added_resistance_fOhm_m2": {"r²SCAN": 0.069, "PBEsol": 0.069, "LAK": 0.067}, "added_as_percent_of_the_clean": {"r²SCAN": 22, "PBEsol": 22, "LAK": 22}, "agreement": "All 3 methods with a value have it raise the resistance, by 22%.", "in_r²SCAN": {"guest's_neighbours_within_1.25_times_its_shortest_bonds_A": {"Rh": [2.38, 2.54, 2.57, 2.57, 2.64, 2.64, 2.67, 2.74, 2.89, 2.9]}, "widening_over_the_clean_boundary_A": -0.02, "grains'_slide_from_the_start_A": 0.01, "largest_change_in_a_distance_under_3.5_A_from_the_start_A": 0.01, "guest's_Bader_charge_e": 0.45}, "notes_on_the_results": {"doubts": ["In r²SCAN and PBEsol and LAK this cell or the clean one lacks the second, refined self-consistent run, so their difference is less sure.", "In the transmission's longer slab r²SCAN leaves a force of 0.10 eV/Å on a relaxed atom."]}}, {"guests_per_nm2": 3.1, "guests'_spacing_along_their_rows_and_between_those_A": [4.7, 6.9], "doubts": ["Some of these results are doubtful; see the notes after them."], "results": {"r²SCAN": {"specific_resistance_fOhm_m2": 0.507, "conductance_per_fOhm_m2": 1.073, "perfect_crystal's_ballistic_conductance_per_fOhm_m2": 2.35, "percent_of_channels_reflected": 54.4, "program's_estimate_of_the_k_sum's_error_in_the_conductance_percent": 0.8}, "PBEsol": {"specific_resistance_fOhm_m2": 0.516, "conductance_per_fOhm_m2": 1.061, "perfect_crystal's_ballistic_conductance_per_fOhm_m2": 2.34, "percent_of_channels_reflected": 54.7, "program's_estimate_of_the_k_sum's_error_in_the_conductance_percent": 0.9}, "LAK": {"specific_resistance_fOhm_m2": 0.492, "conductance_per_fOhm_m2": 1.094, "perfect_crystal's_ballistic_conductance_per_fOhm_m2": 2.37, "percent_of_channels_reflected": 53.9, "program's_estimate_of_the_k_sum's_error_in_the_conductance_percent": 0.8}}, "clean_boundary's_specific_resistance_fOhm_m2": {"r²SCAN": 0.309, "PBEsol": 0.317, "LAK": 0.302}, "added_resistance_fOhm_m2": {"r²SCAN": 0.198, "PBEsol": 0.198, "LAK": 0.191}, "added_as_percent_of_the_clean": {"r²SCAN": 64, "PBEsol": 63, "LAK": 63}, "agreement": "All 3 methods with a value have it raise the resistance, by 63% to 64%.", "in_r²SCAN": {"guest's_neighbours_within_1.25_times_its_shortest_bonds_A": {"Rh": [2.38, 2.53, 2.57, 2.58, 2.63, 2.63, 2.64, 2.69, 2.94, 2.95]}, "widening_over_the_clean_boundary_A": -0.05, "grains'_slide_from_the_start_A": 0.12, "largest_change_in_a_distance_under_3.5_A_from_the_start_A": 0.09, "guest's_Bader_charge_e": 0.45}, "notes_on_the_results": {"doubts": ["In r²SCAN and PBEsol and LAK this cell or the clean one lacks the second, refined self-consistent run, so their difference is less sure.", "In the transmission's longer slab r²SCAN leaves a force of 0.12 eV/Å on a relaxed atom."]}}, {"guests_per_nm2": 6.19, "guests'_spacing_along_their_rows_and_between_those_A": [3.8, 4.3], "doubts": ["Some of these results are doubtful; see the notes after them."], "results": {"r²SCAN": {"specific_resistance_fOhm_m2": 0.71, "conductance_per_fOhm_m2": 0.8817, "perfect_crystal's_ballistic_conductance_per_fOhm_m2": 2.36, "percent_of_channels_reflected": 62.6, "program's_estimate_of_the_k_sum's_error_in_the_conductance_percent": 0.8}, "PBEsol": {"specific_resistance_fOhm_m2": 0.713, "conductance_per_fOhm_m2": 0.8772, "perfect_crystal's_ballistic_conductance_per_fOhm_m2": 2.34, "percent_of_channels_reflected": 62.6, "program's_estimate_of_the_k_sum's_error_in_the_conductance_percent": 0.8}, "LAK": {"specific_resistance_fOhm_m2": 0.698, "conductance_per_fOhm_m2": 0.8929, "perfect_crystal's_ballistic_conductance_per_fOhm_m2": 2.37, "percent_of_channels_reflected": 62.4, "program's_estimate_of_the_k_sum's_error_in_the_conductance_percent": 0.8}}, "clean_boundary's_specific_resistance_fOhm_m2": {"r²SCAN": 0.309, "PBEsol": 0.317, "LAK": 0.302}, "added_resistance_fOhm_m2": {"r²SCAN": 0.401, "PBEsol": 0.396, "LAK": 0.397}, "added_as_percent_of_the_clean": {"r²SCAN": 130, "PBEsol": 125, "LAK": 131}, "agreement": "All 3 methods with a value have it raise the resistance, by 125% to 131%.", "in_r²SCAN": {"guest's_neighbours_within_1.25_times_its_shortest_bonds_A": {"Rh": [2.37, 2.51, 2.57, 2.57, 2.6, 2.63, 2.63, 2.65, 2.98, 2.98]}, "widening_over_the_clean_boundary_A": -0.11, "grains'_slide_from_the_start_A": 0.21, "largest_change_in_a_distance_under_3.5_A_from_the_start_A": 0.12, "guest's_Bader_charge_e": 0.43}, "notes_on_the_results": {"doubts": ["In r²SCAN and PBEsol and LAK this cell or the clean one lacks the second, refined self-consistent run, so their difference is less sure.", "In the transmission's longer slab r²SCAN leaves a force of 0.11 eV/Å on a relaxed atom."]}}], "the_boundary": {"about": "In r²SCAN, for the clean boundary in the periodic bicrystal. A bond joins atoms within 3.24 Å. An atom is disturbed if its neighbours lie, as a root mean square, over a tenth of the shortest bond from their places in either grain.", "lattice_constants_A": [3.801, 3.801, 3.801], "energy_J_m2": 1.457, "excess_volume_A3_per_A2": 0.38, "repeat's_area_A2": 16.1, "the_boundary's_plane_is": "no mirror or glide plane", "disturbed_atoms_per_nm2": 31.0, "net_bonds_missing_per_nm2": 18.6, "shortest_distances_A": {"bicrystal": {"Rh–Rh": 2.37}, "bulk": {"Rh–Rh": 2.69}}}, "structure_at_6.19_guests_per_nm2": {"guest's_place_among_the_atoms_between_counted_from_0": 10, "repeat_in_the_plane_A": [[3.8006, 0.0, 0.0], [-1.9003, 4.2492, 0.0]], "lower_crystal": {"fills_the_heights_below_A": 3.124, "vectors_A": [[-3.8006, 0.0, 0.0], [-1.9003, -4.2492, 0.0], [-1.9003, -1.6997, 0.8498]], "atoms_A": [["Rh", 0.949, 3.5, 6.948]]}, "atoms_between_A": [["Rh", 0.949, 1.806, 3.538], ["Rh", 2.849, 0.102, 4.409], ["Rh", -0.951, 2.652, 5.239], ["Rh", 0.949, 0.956, 6.094], ["Rh", 0.949, 3.51, 6.944], ["Rh", 2.849, 1.802, 7.787], ["Rh", 0.949, 0.094, 8.656], ["Rh", 0.949, 2.662, 9.468], ["Rh", 2.849, 0.917, 10.34], ["Rh", -0.952, 3.529, 11.214], ["Zn", 0.949, 1.811, 11.825], ["Rh", 0.948, 4.141, 13.082], ["Rh", 0.948, 1.501, 14.173], ["Rh", -0.952, 3.249, 14.789], ["Rh", 2.849, 0.678, 15.707], ["Rh", 0.948, 2.401, 16.598], ["Rh", -0.952, 4.085, 17.4], ["Rh", 2.849, 1.534, 18.268], ["Rh", 0.948, 3.233, 19.128], ["Rh", 0.948, 0.68, 19.956], ["Rh", -0.952, 2.381, 20.818], ["Rh", 0.948, 4.086, 21.662], ["Rh", 0.948, 1.54, 22.513]], "upper_crystal": {"fills_the_heights_above_A": 22.937, "vectors_A": [[3.8006, 0.0, 0.0], [1.9003, 4.2492, 0.0], [1.9003, 1.6997, 0.8498]], "atoms_A": [["Rh", 0.948, 0.684, 19.963]]}}, "run_times": ["r²SCAN relaxation between two leads, in our DFT code, 2 runs (39 atoms): 35 to 68 s each on 16 vCPUs (AMD EPYC).", "r²SCAN relaxation of a bicrystal and its third vector, in our DFT code (150 atoms): 259 s on 32 vCPUs (Intel Xeon).", "r²SCAN relaxation of a bicrystal and its third vector, in our DFT code (150 atoms): 17 s on one H200.", "r²SCAN relaxation between two leads, in our DFT code, 2 runs (78 to 195 atoms): 74 to 1,108 s each on 32 vCPUs (AMD EPYC, Intel Xeon).", "r²SCAN transmission in our DFT code (295 atoms): 451 s on one H100.", "PBEsol transmission in our DFT code (295 atoms): 362 s on one H100.", "LAK transmission in our DFT code (295 atoms): 549 s on one H100.", "r²SCAN transmission in our DFT code, 2 runs (59 atoms): 372 to 981 s each on 16 vCPUs (AMD EPYC, Intel Xeon).", "PBEsol transmission in our DFT code, 2 runs (59 atoms): 280 to 610 s each on 16 vCPUs (AMD EPYC).", "LAK transmission in our DFT code, 2 runs (59 atoms): 400 to 1,227 s each on 16 vCPUs (AMD EPYC, Intel Xeon).", "r²SCAN relaxation of a bicrystal and its third vector, in our DFT code, 4 runs (30 to 60 atoms): 33 to 195 s each on 16 vCPUs (AMD EPYC, Intel Xeon).", "r²SCAN transmission in our DFT code (118 atoms): 790 s on 32 vCPUs (AMD EPYC).", "PBEsol transmission in our DFT code (118 atoms): 866 s on 32 vCPUs (AMD EPYC).", "LAK transmission in our DFT code (118 atoms): 1,373 s on 32 vCPUs (AMD EPYC)."]}